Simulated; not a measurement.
{"formula": "Cu2GeSe3", "space_group": "Imm2", "property": "shifts of the vibrations at Γ with pressure", "method": {"name": "harmonic modes at Γ, from force constants by perturbation theory in r²SCAN, in cells with 2% less and more volume, with the shape and atoms relaxed", "program": "The DFT code, with our own scripts for the modes and their slopes", "known_error": "In our only test on a metal, Sb, the slope was nearly twice the measured one, while in 14 insulators without moments, half of 62 measured slopes, all under 10 cm⁻¹ per GPa, were met within 0.4."}, "notes": ["A Grüneisen parameter is −d ln ν/d ln V, and a slope is that times the frequency over the bulk modulus, both at zero pressure and 0 K.", "In our tests, two codes' Grüneisen parameters differed by up to 0.15 for lines above 170 cm⁻¹, and mostly by up to 0.4 for those from 90 to 150, and none under 90 was compared. For a line near 90 cm⁻¹ that pressure softens fast, they were −5.9 and −4.4.", "The k-points can move a metal's low modes far: in our tests a denser mesh raised one by half in one metal, and made a large imaginary one real in another.", "The remaining notes are on the crystal's structure and ground state.", "r²SCAN puts Cu's and Ag's filled d levels too high, so such a compound's gap is typically 0.6 to 1.1 eV too narrow, and can close."], "caution": "Some of these results are doubtful; see the notes after them.", "structure": {"cell": {"a": 3.986, "b": 11.727, "c": 5.537}, "sites": [["Cu", "4d", 0, 0.3327, 0], ["Ge", "2a", 0, 0, 0.0293], ["Se", "2b", 0, 0.5, 0.255], ["Se", "4d", 0, 0.1699, 0.2629]], "relaxed_in": "r²SCAN", "starting_structure": "a calculated one from the Materials Project"}, "values": {"highest_mode_slope_cm-1_per_GPa": 5.6, "highest_mode_gruneisen_parameter": 1.41, "least_gruneisen_parameter_of_modes_from_50_cm-1": -1.8, "modes": [{"frequency_cm-1": 53, "symmetry": "A2", "allowed_in": "Raman", "gruneisen_parameter": -1.8, "slope_cm-1_per_GPa": -1.4, "kinetic_energy_and_motion": "Cu 57%, Se 43%"}, {"frequency_cm-1": 76, "symmetry": "B1", "allowed_in": "Raman and infrared", "gruneisen_parameter": -0.7, "slope_cm-1_per_GPa": -0.8, "kinetic_energy_and_motion": "Se 46%, Ge 32%, Cu 22%"}, {"frequency_cm-1": 86, "symmetry": "B2", "allowed_in": "Raman and infrared", "gruneisen_parameter": 0.7, "slope_cm-1_per_GPa": 0.9, "kinetic_energy_and_motion": "Cu 56%, Se 29%, Ge 16%"}, {"frequency_cm-1": 94, "symmetry": "A1", "allowed_in": "Raman and infrared", "gruneisen_parameter": 0.3, "slope_cm-1_per_GPa": 0.4, "kinetic_energy_and_motion": "Cu 61%, Se 28%"}, {"frequency_cm-1": 142, "symmetry": "B2", "allowed_in": "Raman and infrared", "gruneisen_parameter": 1.8, "slope_cm-1_per_GPa": 3.7, "kinetic_energy_and_motion": "Cu 60%, Se 34%"}, {"frequency_cm-1": 142, "symmetry": "A1", "allowed_in": "Raman and infrared", "gruneisen_parameter": 2.6, "slope_cm-1_per_GPa": 5.5, "kinetic_energy_and_motion": "Cu 75%, Se 15%; stretches Cu–Se"}, {"frequency_cm-1": 175, "symmetry": "B2", "allowed_in": "Raman and infrared", "gruneisen_parameter": 2.06, "slope_cm-1_per_GPa": 5.3, "kinetic_energy_and_motion": "Se 75%, Cu 24%; stretches Cu–Se"}, {"frequency_cm-1": 179, "symmetry": "B1", "allowed_in": "Raman and infrared", "gruneisen_parameter": 1.74, "slope_cm-1_per_GPa": 4.6, "kinetic_energy_and_motion": "Ge 51%, Se 48%; stretches Ge–Se"}, {"frequency_cm-1": 182, "symmetry": "B2", "allowed_in": "Raman and infrared", "gruneisen_parameter": 2.45, "slope_cm-1_per_GPa": 6.6, "kinetic_energy_and_motion": "Se 66%, Cu 30%; stretches Cu–Se"}, {"frequency_cm-1": 182, "symmetry": "A1", "allowed_in": "Raman and infrared", "gruneisen_parameter": 1.6, "slope_cm-1_per_GPa": 4.3, "kinetic_energy_and_motion": "Se 96%"}, {"frequency_cm-1": 197, "symmetry": "A1", "allowed_in": "Raman and infrared", "gruneisen_parameter": 2.05, "slope_cm-1_per_GPa": 6.0, "kinetic_energy_and_motion": "Se 61%, Cu 34%; stretches Cu–Se"}, {"frequency_cm-1": 199, "symmetry": "B1", "allowed_in": "Raman and infrared", "gruneisen_parameter": 2.37, "slope_cm-1_per_GPa": 7.0, "kinetic_energy_and_motion": "Se 52%, Cu 48%; stretches Cu–Se"}, {"frequency_cm-1": 202, "symmetry": "A2", "allowed_in": "Raman", "gruneisen_parameter": 2.48, "slope_cm-1_per_GPa": 7.4, "kinetic_energy_and_motion": "Se 57%, Cu 43%; stretches Cu–Se"}, {"frequency_cm-1": 249, "symmetry": "A1", "allowed_in": "Raman and infrared", "gruneisen_parameter": 1.44, "slope_cm-1_per_GPa": 5.3, "kinetic_energy_and_motion": "Ge 54%, Se 46%; stretches Ge–Se"}, {"frequency_cm-1": 270, "symmetry": "B2", "allowed_in": "Raman and infrared", "gruneisen_parameter": 1.41, "slope_cm-1_per_GPa": 5.6, "kinetic_energy_and_motion": "Ge 58%, Se 42%; stretches Ge–Se"}], "bulk_modulus_GPa": 68, "percent_change_of_axes_for_1_percent_of_volume": {"a": 0.35, "b": 0.32, "c": 0.33}}, "ground_state": {"method": "r²SCAN", "program": "dft", "energy_above_hull_meV_per_atom": 12, "magnetic_order": "none"}, "notes_on_the_results": {"notes": ["If it's really a metal, free electrons largely hide the infrared lines.", "A separate calculation of its harmonic spectrum, by frozen waves, found no imaginary mode at its own wavevectors."]}, "run_times": {"this_property": ["r²SCAN relaxation in a fixed cell, 6 runs (6 atoms, 648 k-points): from 11 s (1 step) to 37 s (5 steps) on 16 vCPUs, summing to 2.3 min.", "r²SCAN DFPT Γ-point phonons with their ground state, 3 runs (6 atoms, 648 k-points): 11 to 13 min each on 16 vCPUs (AMD EPYC), summing to 36 min.", "Together these used 10 vCPU-hours."]}}